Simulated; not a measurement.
{"subject": "Segregation of Si in place of Ti to the coincidence interface of C54 TiSi2(001) with bcc Ta(110)", "series": ["Guests in place of Ti at the coincidence interface of C54 TiSi2(001) with bcc Ta(110), in which the guest changes", "Si in place of Ti at the interfaces of TiSi2 (C54), in which the other material or the faces that meet changes"], "method": "Plane-wave PAW r²SCAN, at a cutoff of 360 eV, with no spin–orbit coupling, zero-point energy or entropy. The periodic cell has 168 sites and one guest for every 1.18 nm² of the interface, 8.2 Å from its images. Its size is fixed, and its second interface, whose atoms are held, is 13.0 Å away across the TiSi2. The learned potential PET-MAD proposed forms at the interface from 59 starts. r²SCAN relaxed 11 of those forms, mostly the likeliest to be lowest. The perfect crystal, in a cell of 96 sites, was searched likewise. A guest beside a vacancy wasn't tried, and a large one may lie lower there. Nor was it tried on the sites of the Ta or inside that, where it may lie lower. Relaxations ran to 0.015 eV/Å, looser than the program's default, on 3 k-points with a Gaussian smearing of 0.25 eV. Each energy is a single point on 22 k-points, at a smearing of 0.15 eV, with a search for lower electronic states, extrapolated to no smearing. In those the program solves a few k-points and interpolates to the rest, which isn't its default, and the search's trials take a coarser mesh. The other cells' meshes are about as dense. The other methods are such single points on r²SCAN's lowest structures, scaled to their own volume of TiSi2: PBEsol (330 eV, lengths × 0.996) and RPBE (330 eV, lengths × 1.0114). Neighbours are an element's atoms up to 1.25 times as far as its nearest. A segregation energy is a form's energy less that of the guest's lowest form in the perfect crystal, so a negative one means that the interface binds it. Whether the guest would dissolve or precipitate isn't tested.", "known_errors": "In our tests on 6 cases at interfaces, twice the area moved the lowest segregation energy by 0.04 eV on average (8% of the mean size, and at most 0.11 eV), and the change in the work of separation by 0.07 eV on average (8% of the mean size, and at most 0.18 eV). Harder searches on other potentials found a form over 0.05 eV lower, in the bulk or at the interface, in none of 20 random cases, and on the faces in 4 of 20. None of those tests had a compound wire or SiO2. ", "lab_check": "Too few measurements could be compared to pass or fail our segregation energies at interfaces. Against the only one, a loosely measured enthalpy at Al's interface with Al₂O₃, r²SCAN bound the guest too weakly, by 57% of the measured size.", "clean_interface": {"method": "r²SCAN", "surface_cells_of_wire_and_partner": [6, 15], "angle_between_their_shortest_lattice_vectors_deg": 10.7, "wire_strain_percent": 0, "partner_principal_strains_percent": [1.6, 0.2], "wire_thickness_A": 13.0, "partner_thickness_A": 9.3, "wire_atoms_in_a_full_layer": 18, "wire_atoms_added_at_the_interface": 0, "wires_outer_layers": [{"atoms": 18, "spacing_from_the_partners_first_layer_A": 2.25}], "pairs_across_the_interface": {"Si-Ta": {"shortest_A": 2.52, "within_3.37_A": {"pairs_per_nm2": 28.8, "mean_A": 2.77}}, "Ti-Ta": {"shortest_A": 2.63, "within_3.96_A": {"pairs_per_nm2": 22.9, "mean_A": 3.26}}}, "work_of_separation_J_m2": 3.99, "work_of_adhesion_against_a_perfect_face_J_m2": 3.99, "work_of_parting_one_layer_within_the_wire_J_m2": 2.99, "found_by": "learned potentials' searches over translations and the number of the wire's formula units, with the lowest forms relaxed in r²SCAN. The orientation and termination were chosen, and the interface was kept sharp."}, "in_the_perfect_crystal": [{"form": "in place of Ti", "r²SCAN": {"site_without_the_guest": {"neighbours": "10 Si at a mean 2.67 Å and 4 Ti at a mean 3.19 Å", "Voronoi_volume_A3": 14.0}, "guest_off_that_site_A": 0.53, "guest_to_neighbours_A": {"Si": [2.45, 2.5, 2.5, 2.65, 2.67, 2.7, 2.75], "Ti": [2.82, 2.86]}, "guest_Voronoi_volume_A3": 14.7, "largest_move_of_the_host_A": 0.26, "guest_Bader_charge_e": -0.05}}], "at_the_interface": [{"form": "in place of Ti, 0.9 Å from the plane (the roomiest site)", "such_places_per_nm2": 0.85, "r²SCAN": {"site_without_the_guest": {"neighbours": "6 Si at a mean 2.68 Å, 2 Ti at a mean 3.01 Å and 4 Ta at a mean 3.15 Å", "Voronoi_volume_A3": 16.0}, "guest_off_that_site_A": 0.63, "guest_to_neighbours_A": {"Si": [2.52, 2.64, 2.64, 2.68, 2.89, 3.13], "Ta": [2.63, 2.64, 2.78], "Ti": [2.68]}, "guest_Voronoi_volume_A3": 15.2, "largest_move_of_the_host_A": 0.51, "guest_Bader_charge_e": -0.51, "segregation_energy_eV": -3.24}}, {"form": "in place of Ti, 1.0 Å from the plane", "such_places_per_nm2": 0.85, "r²SCAN": {"site_without_the_guest": {"neighbours": "8 Si at a mean 2.70 Å, 2 Ta at a mean 2.93 Å and 2 Ti at a mean 3.17 Å", "Voronoi_volume_A3": 15.1}, "guest_off_that_site_A": 0.64, "guest_to_neighbours_A": {"Si": [2.38, 2.56, 2.67, 2.7, 2.95], "Ta": [2.51, 2.82, 3.12], "Ti": [2.64]}, "guest_Voronoi_volume_A3": 15.0, "largest_move_of_the_host_A": 0.27, "guest_Bader_charge_e": -0.35, "segregation_energy_eV": -3.22}}, {"form": "in place of Ti, 0.9 Å from the plane", "such_places_per_nm2": 0.85, "r²SCAN": {"site_without_the_guest": {"neighbours": "8 Si at a mean 2.72 Å, 2 Ta at a mean 2.92 Å and 2 Ti at a mean 3.18 Å", "Voronoi_volume_A3": 15.3}, "guest_off_that_site_A": 1.11, "guest_to_neighbours_A": {"Si": [2.43, 2.47, 2.52, 2.84, 2.9], "Ta": [2.53, 2.72, 2.92], "Ti": [2.63]}, "guest_Voronoi_volume_A3": 14.6, "largest_move_of_the_host_A": 1.58, "guest_Bader_charge_e": -0.54, "segregation_energy_eV": -3.19}}, {"form": "in place of Ti, 1.1 Å from the plane", "such_places_per_nm2": 0.85, "r²SCAN": {"site_without_the_guest": {"neighbours": "7 Si at a mean 2.61 Å, 3 Ta at a mean 2.99 Å and 2 Ti at a mean 3.21 Å", "Voronoi_volume_A3": 15.1}, "guest_off_that_site_A": 0.67, "guest_to_neighbours_A": {"Si": [2.42, 2.48, 2.51, 2.6, 2.83, 2.97], "Ta": [2.56, 2.76, 3.09], "Ti": [2.8]}, "guest_Voronoi_volume_A3": 15.0, "largest_move_of_the_host_A": 0.38, "guest_Bader_charge_e": -0.39, "segregation_energy_eV": -2.94}}, {"form": "in place of Ti, 1.1 Å from the plane", "such_places_per_nm2": 0.85, "r²SCAN": {"site_without_the_guest": {"neighbours": "7 Si at a mean 2.64 Å, 3 Ta at a mean 3.00 Å and 3 Ti at a mean 3.19 Å", "Voronoi_volume_A3": 15.2}, "guest_off_that_site_A": 0.74, "guest_to_neighbours_A": {"Si": [2.42, 2.46, 2.49, 2.58, 2.8], "Ta": [2.59, 2.76, 2.88], "Ti": [2.75]}, "guest_Voronoi_volume_A3": 14.8, "largest_move_of_the_host_A": 1.16, "guest_Bader_charge_e": -0.52, "segregation_energy_eV": -2.75}}, {"form": "in place of Ti, 0.9 Å from the plane", "such_places_per_nm2": 0.85, "r²SCAN": {"site_without_the_guest": {"neighbours": "8 Si at a mean 2.64 Å, 4 Ta at a mean 3.11 Å and 2 Ti at a mean 3.08 Å", "Voronoi_volume_A3": 14.7}, "guest_off_that_site_A": 0.76, "guest_to_neighbours_A": {"Si": [2.5, 2.57, 2.57, 2.61, 2.98, 3.12], "Ta": [2.62, 2.7, 2.7], "Ti": [3.41, 3.41]}, "guest_Voronoi_volume_A3": 15.4, "largest_move_of_the_host_A": 0.64, "guest_Bader_charge_e": -0.47, "segregation_energy_eV": -1.75}}, {"form": "in place of Ti, 3.0 Å from the plane (the tightest site)", "such_places_per_nm2": 0.85, "r²SCAN": {"site_without_the_guest": {"neighbours": "10 Si at a mean 2.69 Å and 4 Ti at a mean 3.21 Å", "Voronoi_volume_A3": 14.3}, "guest_off_that_site_A": 0.74, "guest_to_neighbours_A": {"Si": [2.4, 2.44, 2.44, 2.56, 2.66, 2.75, 3.0], "Ti": [2.74, 2.78, 3.36]}, "guest_Voronoi_volume_A3": 14.6, "largest_move_of_the_host_A": 0.39, "guest_Bader_charge_e": -0.13, "segregation_energy_eV": -1.45}}], "lowest_form": {"segregation_energy_eV": {"r²SCAN": -3.24, "PBEsol": -3.1, "RPBE": -2.99}, "agreement": "The methods agree on the sign. In r²SCAN, PBEsol and RPBE the interface binds the guest. They span 0.25 eV, or 8% of the largest."}, "cohesion": {"method": "The cell is parted between its two materials by 13 Å of vacuum, with a dipole correction, and relaxed. The change in the work of separation is the guest's energy on the faces less that in its lowest form at the interface (Rice and Wang's measure), so a positive one strengthens it and a negative one embrittles it. This is ideal brittle parting, with no plasticity, and it matters only as far as the guest gathers there. r²SCAN relaxed 6 of the potential's forms on the faces. The two materials stay joined at the cell's second interface.", "lab_check": "This sort missed its lab check, of the sign of a guest's effect on adhesion. With the guest in the lowest form that counted on either face, r²SCAN (in some cases r²SCAN+rVV10) had the right sign in 12 of 13 cases where it lowers a measured adhesion, and in 6 of 11 where it raises one (3 of 11 before we found values on oxides' faces unsound, and stopped counting them). With the guest kept on the wire's face those were 9 of 13 and 9 of 11. Most of the measurements are loose, and a bare face can be far more reactive than a real one.", "with_the_guest_on_the_face_of_the_wire": {"form": "in place of Ti, 0.4 Å beneath the outermost plane of the face of TiSi2, though open to the vacuum", "r²SCAN": {"site_without_the_guest": {"neighbours": "7 Si at a mean 2.64 Å and 3 Ti at a mean 3.05 Å"}, "guest_off_that_site_A": 0.65, "guest_to_neighbours_A": {"Si": [2.38, 2.46, 2.54, 2.71, 2.86, 2.96], "Ti": [2.57, 2.76]}, "largest_move_of_the_host_A": 0.97, "guest_Bader_charge_e": -0.25, "change_in_work_function_eV": 0.16, "segregation_energy_eV": -3.62}, "change_in_work_of_separation_eV_per_guest": {"r²SCAN": -0.38, "PBEsol": -0.11, "RPBE": -0.28}, "at_this_coverage": {"r²SCAN": {"J_m2": -0.05, "percent_of_the_clean_work": -1.3}}, "agreement": "The methods agree on the sign. In r²SCAN, PBEsol and RPBE it lowers the work of this parting, which isn't the easiest. They span 0.27 eV, or 71% of the largest."}, "with_the_guest_on_the_face_of_the_other_material": {"form": "1.4 Å beyond the outermost plane of the face of Ta, with one Ti site left empty on the other face", "r²SCAN": {"site_without_the_guest": {"neighbours": "6 Si at a mean 2.66 Å and 2 Ti at a mean 2.81 Å"}, "guest_to_neighbours_A": {"Ta": [2.46, 2.46, 2.74, 2.74]}, "largest_move_of_the_host_A": 0.59, "guest_Bader_charge_e": -0.9, "change_in_work_function_eV": 0.0, "segregation_energy_eV": -4.37}, "change_in_work_of_separation_eV_per_guest": {"r²SCAN": -1.12, "PBEsol": -0.6, "RPBE": -0.94}, "at_this_coverage": {"r²SCAN": {"J_m2": -0.15, "percent_of_the_clean_work": -3.8}}, "agreement": "The methods agree on the sign. In r²SCAN, PBEsol and RPBE it lowers the work of separation of the interface. They span 0.52 eV, or 46% of the largest."}, "notes_on_the_results": {"doubts": ["The clean TiSi2 parts more easily within itself, so this isn't where the joint would break, and its own atoms may also gain by staying on the other face."]}}, "structure": {"about": "The lowest form at the interface, relaxed in r²SCAN, in Å, from the guest outwards. The interface is normal to z.", "cell": [[7.115, 4.132, 0.0], [-7.2, 12.397, 0.0], [-0.696, -0.147, 22.299]], "atoms": "Si 0.00 0.00 0.00; Si -0.93 2.34 0.02; Ta -0.39 -1.72 1.95; Ta 1.07 1.34 2.01; Si 0.12 -1.25 -2.32; Si -2.53 -0.77 0.05; Si 2.30 1.31 -0.40; Ti 0.20 1.45 -2.25; Ta -1.72 0.70 2.07; Si 1.58 -2.42 0.06; Si -2.16 -0.10 -2.27; Si 2.44 -0.03 -2.44; Ta 2.47 -1.16 2.12; Si -1.09 -3.44 -0.03; Ti 3.69 -0.81 -0.31; Ti 1.44 3.71 -0.24; Si -3.78 1.41 0.25; Ti -2.31 -2.71 -2.26; Si -2.11 2.88 -2.28; Ta -0.36 3.75 2.12; Ti 2.40 -2.66 -2.47; Ta 0.39 -0.27 4.34; Ta -3.21 -2.46 1.85; Si 0.09 0.03 -4.49; Si 2.54 2.89 -2.42; Si 0.03 -4.07 -2.32; Ta 1.09 -4.14 2.17; Si 0.15 4.22 -2.39; Ta -3.20 3.07 2.28; Ta -1.04 2.19 4.44; Ta -4.55 0.03 2.23; Ti -3.33 3.82 -0.25; Ta -2.43 -0.88 4.39; Si -0.83 5.06 -0.11; Si 3.76 -3.45 -0.63; Si -2.16 -1.32 -4.48; Ti 1.28 -4.97 -0.29; Ti -2.24 1.42 -4.41; Ti 0.16 -2.68 -4.53; Ti -4.47 1.45 -2.40; Si 0.17 2.82 -4.49; Ti 2.52 1.45 -4.51; Si 2.55 -1.29 -4.61; Ta 3.28 0.30 4.36; Ta 1.85 -2.76 4.34; Ta 1.78 2.72 4.44; Ta -1.71 -4.87 2.03; Ta -1.02 -3.31 4.35; Si 4.91 -1.32 -2.44; Ta 3.95 -3.73 1.86; Ta -3.92 1.62 4.47; Si 5.89 -2.11 -0.15; Si -5.89 2.27 -0.61; Si 2.58 -5.41 -2.39; Ti -2.24 5.62 -2.35; Si -2.28 4.18 -4.49; Si 2.49 -4.08 -4.57; Si 4.85 0.07 -4.51; Si 2.46 4.20 -4.52; Si -4.65 4.23 -2.35; Ta 4.67 -2.23 4.33; Ta -1.83 6.17 2.09; Si -1.01 0.79 -6.65; Ta -6.03 2.58 1.90; Ta 0.36 5.23 4.41; Ti 1.31 -0.61 -6.70; Ta -0.31 -1.80 6.65; Si 4.94 -4.09 -2.55; Ta 1.13 1.25 6.71; Ta -2.51 4.69 4.44; Ta -1.72 0.64 6.69; Si 3.77 -5.91 -0.08; Si -4.59 2.86 -4.48; Si 0.19 -5.40 -4.51; Si -1.08 -2.00 -6.68; Si 1.28 2.10 -6.63; Ti 0.11 5.59 -4.55; Ta 2.59 -1.21 6.61; Ti 0.18 -6.81 -2.36; Ti 4.90 -2.66 -4.61; Ta 0.39 -5.84 4.40; Ti -3.42 -0.61 -6.60; Si 0.09 7.04 -2.54; Ta 2.54 -6.76 2.05; Si -5.85 4.75 -0.08; Ta 3.25 -5.25 4.34; Ti -1.05 3.53 -6.65; Si 1.37 -3.32 -6.70; Ta -0.27 -7.32 2.07; Si 3.74 0.77 -6.63; Ta -0.33 3.71 6.72; Si -3.44 2.12 -6.56; Ti 6.12 -4.72 -0.35; Ta -3.13 -2.37 6.68; Si 3.67 -2.01 -6.73; Ta 1.09 -4.36 6.63; Ta -5.38 4.08 4.38; Ta -3.23 3.12 6.72; Ta -4.61 0.09 6.76; Ti -1.03 -4.74 -6.67; Si 1.36 4.93 -6.61; Ta -1.71 -4.86 6.68; Ti 2.55 -6.81 -4.52; Ta 3.98 -3.77 6.65; Si 4.95 -5.46 -4.59; Ta -1.11 7.69 4.38; Si -3.40 4.95 -6.63; Ti -1.06 -0.61 -8.87; Si 1.34 0.79 -8.83; Ti 3.73 -4.72 -6.71; Ta 0.46 -0.28 9.03; Si 1.33 -6.09 -6.63; Si -1.13 2.12 -8.83; Si 1.29 -2.00 -8.91; Ta 1.84 -2.80 8.62; Si -1.09 6.29 -6.72; Ta -1.82 6.17 6.67; Ta -0.98 2.24 8.95; Ta -2.31 -0.87 9.01; Si 0.14 -8.14 -4.58; Si -3.40 0.80 -8.72; Ta -6.06 2.59 6.75; Ti 1.23 3.55 -8.68; Ti -5.79 3.53 -6.62; Si -0.97 -3.36 -8.83; Ti 3.69 -0.58 -8.82; Ta 3.31 0.16 9.01; Si 3.70 2.13 -8.69; Ta -0.97 -3.26 9.07; Si 6.14 -3.34 -6.73; Ta 1.90 2.75 9.21; Ta -4.68 5.56 6.70; Ta -0.31 -7.35 6.68; Ti -3.36 3.51 -8.68; Ta -3.83 1.52 9.08; Ti 1.38 -4.75 -8.82; Si -1.00 4.94 -8.85; Si 3.78 -3.33 -8.92; Ta -2.55 4.56 8.95; Ta 4.65 -2.34 9.06; Ta 0.30 5.28 9.08; Ta 0.37 -5.77 9.01; Si 1.26 6.27 -8.74; Si 6.04 -1.96 -8.85; Ta 3.21 -5.32 9.03; Ti 0.06 1.33 -10.94; Si -0.56 -1.52 11.12; Si 2.47 2.83 -10.60; Si -2.54 0.09 -11.04; Si 2.51 0.19 -11.06; Si 3.73 -6.12 -8.83; Ta -5.44 4.04 9.21; Ti -2.26 -2.55 -10.92; Si 1.36 -7.46 -8.69; Ti 2.54 -2.65 -11.06; Si 0.22 -4.19 -10.98; Si -0.49 3.84 11.11; Ti 6.13 -4.71 -8.90; Ti -4.62 1.48 -10.83; Ta -1.22 7.67 8.99; Si -3.04 2.96 11.11; Si 4.86 -1.11 -10.99; Si -4.60 4.27 -10.59; Ti -2.19 5.77 -10.95; Si 4.25 -4.08 11.11; Si 2.56 -5.49 -11.05; Ti 0.22 -6.88 -10.92; Si 0.42 7.01 -11.06"}, "run_times": ["relaxations with the learned potential PET-MAD, which propose the guest's sites, 3 runs (96 to 168 atoms): 74 to 290 s each on 16 vCPUs (AMD EPYC).", "r²SCAN relaxation, 31 runs (96 to 168 atoms): 70 to 3,295 s each on 8 vCPUs (AMD EPYC, Intel Xeon).", "r²SCAN single point, with a search for lower electronic states, in the DFT code, 2 runs (96 atoms): 284 to 398 s each on 8 vCPUs (AMD EPYC).", "PBEsol stresses of the perfect crystal, for its lattice, in the DFT code (6 atoms): 76 s on 16 vCPUs (AMD EPYC).", "PBEsol single point, with a search for lower electronic states, in the DFT code, 2 runs (96 atoms): 200 to 220 s each on 8 vCPUs (AMD EPYC).", "RPBE stresses of the perfect crystal, for its lattice, in the DFT code (6 atoms): 59 s on 16 vCPUs (AMD EPYC).", "RPBE single point, with a search for lower electronic states, in the DFT code, 2 runs (96 atoms): 121 to 164 s each on 8 vCPUs (AMD EPYC, Intel Xeon).", "r²SCAN single point, with a search for lower electronic states, in the DFT code, 9 runs (168 atoms): 41 to 70 s each on one H200.", "PBEsol single point, with a search for lower electronic states, in the DFT code, 3 runs (168 atoms): 20 to 33 s each on one H200.", "RPBE single point, with a search for lower electronic states, in the DFT code, 3 runs (168 atoms): 20 to 27 s each on one H200.", "r²SCAN single point, with a search for lower electronic states, in the DFT code, 2 runs (168 atoms): 3,316 to 4,964 s each on 16 vCPUs (Intel Xeon).", "PBEsol single point, with a search for lower electronic states, in the DFT code, 2 runs (168 atoms): 879 to 972 s each on 16 vCPUs (AMD EPYC).", "RPBE single point, with a search for lower electronic states, in the DFT code, 2 runs (168 atoms): 670 to 1,280 s each on 16 vCPUs (AMD EPYC, Intel Xeon Platinum 8488C)."]}